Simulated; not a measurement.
{"formula": "CuSO4·3H2O", "space_group": "Cc", "property": "magnetic ground state among collinear orders", "method": {"name": "r²SCAN", "program": "dft", "known_error": "On insulators without a U in our tests, it told rightly whether a magnet has a net moment or is an antiferromagnet in 124 of 135, missed measured ordered moments by 0.4 μB on average, and gave an order to 9 of 22 that really have none. Its competing phases and elements may have used any of our builds. Put on one zero, their energies agreed within 0.13 meV per atom in nine of ten, but about one magnetic run in fifty ended in another state."}, "notes": ["The moments are spins alone, and a site's is that within a sphere whose radius is about 0.4 of its atom's shortest bond.", "A label such as O4 counts that element's sites, in the structure's order."], "caution": "Some of these results are doubtful; see the notes after them.", "values": {"magnetic_order": "ferromagnetic", "kind_of_order_is_decided_in_this_method": false, "net_moment_μB_per_formula_unit": 1.0, "magnetisation_T": 0.088, "site_moments_μB": {"Cu": 0.74, "O4": 0.03, "O6": 0.05}, "list_of_orders": [{"order": "spins opposed in half of the Cu–Cu pairs at 5.10 Å, half at 5.30 Å and all at 7.11 Å", "energy_meV_per_magnetic_atom": -0.3}, {"order": "spins opposed in half of the Cu–Cu pairs at 5.10 Å, half at 5.30 Å and none at 7.11 Å", "energy_meV_per_magnetic_atom": -0.3}, {"order": "spins opposed in half of the Cu–Cu pairs at 5.10 Å, all at 5.30 Å and half at 7.11 Å", "energy_meV_per_magnetic_atom": -0.2}, {"order": "spins opposed in half of the Cu–Cu pairs at 5.10 Å, none at 5.30 Å and half at 7.11 Å", "energy_meV_per_magnetic_atom": -0.2}, {"order": "parallel spins", "energy_meV_per_magnetic_atom": 0}, {"order": "spins opposed in all of the Cu–Cu pairs at 5.10 Å, none at 5.30 Å and all at 7.11 Å", "energy_meV_per_magnetic_atom": 0.0}]}, "structure": {"cell": {"a": 5.506, "b": 13.119, "c": 7.347, "beta": 96.09}, "sites": [["Cu", "4a", 0, 0.1349, 0], ["H", "4a", 0.0591, 0.3329, 0.5272], ["H", "4a", 0.0843, 0.1028, 0.3506], ["H", "4a", 0.1982, 0.3104, 0.7236], ["H", "4a", 0.2377, 0.1963, 0.2873], ["H", "4a", 0.345, 0.0829, 0.79], ["H", "4a", 0.3808, 0.0295, 0.9841], ["S", "4a", 0.2411, 0.3866, 0.083], ["O", "4a", 0.0227, 0.446, 0.1176], ["O", "4a", 0.1718, 0.1295, 0.2503], ["O", "4a", 0.1785, 0.3049, 0.9487], ["O", "4a", 0.2116, 0.3062, 0.5905], ["O", "4a", 0.3119, 0.0912, 0.9184], ["O", "4a", 0.337, 0.3338, 0.2575], ["O", "4a", 0.4293, 0.4543, 0.0199]], "relaxed_in": "r²SCAN", "starting_structure": "a measured one from the Crystallography Open Database"}, "ground_state": {"method": "r²SCAN", "program": "dft", "energy_above_hull_meV_per_atom": 0}, "notes_on_the_results": {"notes": ["By their coarse meshes of k-points, the list's energies can be several meV off.", "The lowest orders that were compared lie within 1 meV per magnetic atom of each other, so in this method the crystal would order only below about 10 K, if at all, unless other pairs of spins couple more strongly.", "The magnetic order is undecided, since the lowest states are too close to rank with confidence. One of them has opposed spins and no net moment, and the values are for another.", "No state is clearly lower than this one, of those found from 11 collinear starts. The list's distances and energies, per Cu, are from rougher runs with fewer k-points, on the structure relaxed from parallel spins. With the full k-points, and relaxed only where that promised a gain, the best other state lies 0.3 meV per Cu lower. That is so slight that parallel spins are shown by convention. The gap depends on the order: in r²SCAN and on the same k-points, another state, with opposed spins and no net moment, has a gap that is 0.16 eV wider. The list leaves out further states, from +0.1 up.", "Without a U, the gap in r²SCAN of a compound with moments on an open d shell can be several times too narrow."]}}